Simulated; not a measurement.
{"formula": "La3PdAu2", "space_group": "Cmmm", "property": "relaxed structure and formation energy", "method": {"name": "r²SCAN", "program": "our DFT code", "known_error": "On alloys and other crystals with few anions or none in our tests, it missed measured formation enthalpies by 0.05 eV per atom and volumes by 1.5% on average. Its competing phases and elements may have used any of our builds. Put on one zero, their energies agreed within 0.13 meV per atom in nine of ten, but about one magnetic run in fifty ended in another state."}, "notes": ["A learned potential took the relaxation's first steps, and DFT finished it. No distortion of lower symmetry was looked for, except any that an order of spins or orbitals brings, so the crystal may be unstable against one.", "The values with spin–orbit coupling rest on a further run, with no atom moved. All the others leave it out. In our tests on six compounds, our DFT code and VASP differed by 0.01 eV per atom on average in the coupling's effect on the formation energy.", "The hull is built from a list of measured and predicted phases of these elements, in the same method. Most of those were relaxed by a learned potential and then loosely by DFT, which in a few left the potential's cell as it was.", "In our tests the cohesive energies of 22 transition metals missed by 0.4 eV per atom on average, and a compound carries its elements' errors in proportion.", "The states at the Fermi level are averaged over about 0.1 eV.", "A label such as La1 counts that element's sites, in the structure's order.", "The formation energy is relative to double hcp La, fcc Pd (ferromagnetic in r²SCAN, unlike the real metal; the moments lower that metal by about 10 meV per Pd atom) and fcc Au.", "Our list of phases has no other structure of this formula, so none was compared."], "structure": {"cell": {"a": 5.253, "b": 15.977, "c": 7.48}, "sites": [["La", "4k", 0, 0, 0.2509], ["La", "8n", 0, 0.3303, 0.2416], ["Pd", "4i", 0, 0.1515, 0], ["Au", "2b", 0.5, 0, 0], ["Au", "2c", 0.5, 0, 0.5], ["Au", "4j", 0, 0.169, 0.5]], "relaxed_in": "r²SCAN", "before_relaxation": {"source": "a calculated one from the Alexandria database", "space_group": "Cmmm", "cell": {"a": 5.295, "b": 15.892, "c": 7.506}, "sites": [["La", "4k", 0, 0, 0.248], ["La", "8n", 0, 0.3302, 0.243], ["Pd", "4i", 0, 0.1588, 0], ["Au", "2b", 0.5, 0, 0], ["Au", "2c", 0.5, 0, 0.5], ["Au", "4j", 0, 0.1661, 0.5]]}}, "values": {"formation_energy_eV_per_atom": -0.804, "energy_above_hull_meV_per_atom": 77, "cohesive_energy_eV_per_atom": 4.59, "band_gap_eV": 0.0, "states_at_fermi_level_per_eV_per_atom": 0.81, "unenhanced_sommerfeld_coefficient_mJ_per_K2_per_mol_of_atoms": 1.91, "density_g_per_cm3": 9.7, "volume_Å3_per_atom": 26.16, "magnetic_order": "none", "formation_energy_with_spin_orbit_eV_per_atom": -0.816, "band_gap_with_spin_orbit_eV": 0.0, "states_at_fermi_level_with_spin_orbit_per_eV_per_atom": 0.79, "dimensions_of_bonding": 3, "is_polar": false, "nearest_neighbours_Å": {"La–Pd": 3.06, "La–Au": 3.22}, "neighbours": {"La1": "2 Pd at 3.06 Å, 6 Au (2 at 3.22, 2 at 3.23 and 2 at 3.28 Å) and 6 La (1 at 3.73, 1 at 3.75 and 4 at 3.78 Å)", "La2": "3 Pd (2 at 3.20 and 1 at 3.38 Å), 5 Au (1 at 3.22, 3 at 3.26 and 1 at 3.33 Å) and 6 La at 3.61 to 3.87 Å", "Pd": "8 La (2 at 3.06, 4 at 3.20 and 2 at 3.38 Å) and 2 Au at 3.57 Å", "Au1": "8 La (4 at 3.23 and 4 at 3.26 Å) and 4 Pd at 3.57 Å", "Au2": "8 La (4 at 3.22 and 4 at 3.33 Å)", "Au3": "8 La (2 at 3.22, 4 at 3.26 and 2 at 3.28 Å)"}, "shortest_distances_of_other_pairs_Å": {"Au–Au": 3.69}, "lowest_mixture_of_other_formulas": [{"formula": "LaAu", "space_group": "Cmcm", "share_of_atoms": 0.667, "formation_energy_eV_per_atom": -0.9, "structure_is_from": "the Materials Project"}, {"formula": "LaPd", "space_group": "Cmcm", "share_of_atoms": 0.333, "formation_energy_eV_per_atom": -0.844, "structure_is_from": "the Materials Project"}], "energy_above_that_mixture_meV_per_atom": 77}, "notes_on_the_results": {"notes": ["No lower state came from starting with parallel or opposed spins."]}, "run_times": {"relaxation_and_ground_state": ["The learned potential PET-MAD, first guess at the structure, which DFT may not use (12 atoms): 10 s on 4 vCPUs (AMD EPYC).", "Our DFT code, r²SCAN single point, 12 runs (12 atoms): from 33 s (36 k-points, spin-polarised) to 95 s (120 k-points, spin-polarised, light settings) on 4 vCPUs (Intel Xeon), summing to 12 min.", "Our DFT code, r²SCAN single point, 5 runs (12 atoms): from 20 s (320 k-points) to 55 s (120 k-points, spin-polarised, light settings) on 16 vCPUs (Intel Xeon), summing to 2.7 min.", "Our DFT code, r²SCAN relaxation (12 atoms, 144 k-points, 7 steps): 24 s on 16 vCPUs (Intel Xeon).", "Our DFT code, r²SCAN single point with band energies (12 atoms, 144 k-points, bands at 134 k-points): 38 s on 16 vCPUs (Intel Xeon).", "Our DFT code, r²SCAN single point with density of states (12 atoms, 72 k-points, 576-point k-mesh for the density of states): 31 s on 16 vCPUs (Intel Xeon).", "Our DFT code, r²SCAN+SOC single point with density of states (12 atoms, 72 k-points, 576-point k-mesh for the density of states): 69 s on 16 vCPUs (Intel Xeon).", "Together these used 2.3 vCPU-hours."]}}